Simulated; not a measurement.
{"formula": "RbK4Cl5", "space_group": "C2/m", "property": "band gap", "method": {"name": "HSE06, without phonons or spin–orbit coupling, but for the values that name the coupling", "program": "dft"}, "values": {"band_gap_eV": 6.53, "gap_type": "direct", "valence_top_at": "Γ", "conduction_bottom_at": "Γ", "least_direct_gap_eV": 6.53, "band_gap_with_spin_orbit_eV": 6.49}, "structure": {"cell": {"a": 14.774, "b": 4.449, "c": 10.917, "beta": 119.54}, "sites": [["Rb", "2a", 0, 0, 0], ["K", "4i", 0.2016, 0, 0.7966], ["K", "4i", 0.4019, 0, 0.5999], ["Cl", "2c", 0, 0, 0.5], ["Cl", "4i", 0.2024, 0, 0.3074], ["Cl", "4i", 0.3945, 0, 0.1047]], "relaxed_in": "r²SCAN+rVV10", "starting_structure": "a calculated one from the Alexandria database"}, "ground_state": {"method": "r²SCAN+rVV10", "program": "dft", "energy_above_hull_meV_per_atom": 4, "band_gap_eV": 5.74, "magnetic_order": "none"}, "notes_on_the_results": {"notes": ["The gap with spin–orbit coupling is HSE06's, less the 0.04 eV that the coupling takes from the gap in r²SCAN on this structure."], "on_the_method": {"known_error": "In our tests on 19 halides to which it gave over 6 eV, HSE06 was 2 eV narrower than the measured gap on average."}}, "run_times": {"this_property": ["HSE06 single point with band energies (10 atoms, 24 k-points, bands at 3 k-points): 14 s on 16 vCPUs (AMD EPYC).", "r²SCAN single point, 2 runs (10 atoms): 7 s (30 k-points) and 13 s (120 k-points) on 4 vCPUs (AMD EPYC).", "r²SCAN single point with band energies (10 atoms, 30 k-points, bands at 89 k-points): 7 s on 16 vCPUs (AMD EPYC).", "r²SCAN single point with band energies (10 atoms, 30 k-points, bands at 5 k-points): 9 s on 4 vCPUs (AMD EPYC).", "r²SCAN+SOC single point with band energies (10 atoms, 30 k-points, with a search for the band edges over many further k-points): 13 s on 16 vCPUs (AMD EPYC).", "Together these used 11 vCPU-minutes.", "Of these, the runs added for a study of the band edges with spin–orbit coupling (methods run: r²SCAN, r²SCAN+SOC) used 7.3 vCPU-minutes.", "A calculation may also rest on runs that weren't added for it."]}}